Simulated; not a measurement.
{"formula": "PdSn4", "space_group": "Ccce", "property": "optical response and colour of a metal", "method": {"name": "r²SCAN", "program": "dft", "known_error": "In our tests on 21 metals, its reflectance near 633 nm missed the measured one by 4 percentage points in the median, but by 19 to 28 in copper, TiN and AuAl₂, and in an earlier test by 38 in VN."}, "notes": ["The spectrum is that of independent particles, without local fields or spin–orbit coupling. The free electrons' damping isn't calculated, but taken as 0.1 eV. The transitions between bands are smeared by 0.1 eV, and their lifetimes, which would smooth peaks and dips, are left out.", "A reflectance is a flat surface's at normal incidence, and the colour is that of its mirror reflection in daylight. They and ε are means over polarisations. The film is free-standing and has that mean ε, and the sunlight is AM1.5G. The sphere is far smaller than the wavelength, and a value for a range is a mean over photon energy.", "The lowest plasmon is taken as the first energy at which ε₁ rises through zero with an ε₂ under 2, or under 5 if that zero is sharp. The strongest peak of energy loss can lie far higher. Over 8 eV ε₁ often grazes zero, so the plasmon can be many eV wide, and another zero could have counted. Its energy hasn't been tested against measurement.", "The remaining notes are on the crystal's structure and ground state.", "r²SCAN puts grey tin, the reference for Sn, about 0.1 eV per atom too far below white tin, the metal (against the real difference in Mehl et al., arXiv:2010.07168). So a metal's formation energy can be about 0.1 eV too high for each Sn atom, as our fit to measured intermetallics also finds, with a wide scatter. That changes its energy above the hull only where elemental Sn is a competing phase."], "structure": {"origin_choice": 2, "cell": {"a": 6.478, "b": 11.571, "c": 6.442}, "sites": [["Pd", "4a", 0, 0.25, 0.25], ["Sn", "16i", 0.1711, 0.1243, 0.5808]], "relaxed_in": "r²SCAN", "starting_structure": "a measured one from the Crystallography Open Database"}, "values": {"unscreened_plasma_energy_of_free_electrons_eV": 4.6, "least_unscreened_plasma_energy_over_polarisations_eV": 4.33, "polarisation_of_plasmon_and_onset": "none, as they are those of the mean ε", "lowest_plasmon_eV": 14.13, "interband_onset_eV": null, "reflectance_percent": {"450 nm": 72, "550 nm": 72, "633 nm": 71, "650 nm": 70}, "permittivity_at_633_nm": {"ε1": -16, "ε2": 37}, "interband_ε2": {"0.5 eV": 125, "0.75 eV": 87, "1 eV": 57, "1.25 eV": 53, "1.5 eV": 49, "2 eV": 36, "3 eV": 15, "5 eV": 4.8}, "plasmonic_quality_−ε1/ε2_at_633_nm": 0.42, "colour_CIELAB": {"L*": 88, "a*": 0, "b*": 0, "C*": 0}, "sunlight_absorbed_by_an_opaque_piece_percent": 28, "daylight_through_a_10_nm_film_percent": 12, "width_of_hyperbolic_range_eV": 0.0, "absorption_of_a_small_sphere_in_water_um2_per_um3": {"400 to 700 nm": 8.9, "700 to 1350 nm": 2.8}, "mean_interband_ε2_from_800_to_2500_nm": 70}, "ground_state": {"method": "r²SCAN", "program": "dft", "energy_above_hull_meV_per_atom": 55, "magnetic_order": "none"}, "notes_on_the_results": {"notes": ["The free electrons' plasma energy is 4.60 eV (4.7 along a, 4.3 along b and 4.7 along c). With the transitions between bands, the lowest plasmon lies at 14.13 eV, where the mean ε₁ rises through zero and ε₂, with the free electrons' part, is 0.46.", "The mean ε₂ of the transitions between bands is already over 1 at 0.3 eV, the lowest energy that is looked at, so no onset is given. A clear window, in which it stays under 1 just above the plasmon, is looked for only where the plasmon lies under 5 eV.", "At 633 nm, depending on the polarisation, it reflects 69% along a, 74% along b and 69% along c, a contrast of 5 points.", "The absorption of a small sphere of it in water has no strong, clear peak between 0.5 and 5 eV, but rises to 83 μm² per μm³ by 5 eV. The sphere's plasmon needs ε₁ near −3.5 and a small ε₂."]}, "run_times": {"this_property": ["r²SCAN single point with independent-particle optics (10 atoms, 256 k-points, 78 empty bands): 28 min on 4 vCPUs (AMD EPYC)."]}}